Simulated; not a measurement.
{"film": "RuSi", "face": "CsCl-type RuSi(110)", "precursor": "[RuCl2(CO)3]2", "co_reactants": ["SiH3Cl"], "about": "A calculated cycle of thermal atomic layer deposition (ALD), in growth on one face of the film itself, so it says nothing of nucleation on another material. Its values are calculated, and use a measurement only where they say so. The precursor and the process may never have been tried, and volatility wasn't calculated. * marks an adsorbed species, (g) a gas and (s) a solid. Formulas show which atoms are joined, and no multiple bonds.", "caveat": "In rev-vdW-DF2's tests of this slab with Cl, CO and an adatom, a finer k-mesh than the energies' moved an energy of adsorption by up to 0.03 eV (1.5%), a wider cell (where the site was the same) by 0.02 eV (1.1%), and more held layers by 0.04 eV (2.2%), where the percentages are of those energies' mean size. The film is taken to be this form of the crystal, though it may grow in another, or be amorphous.", "series": ["Thermal ALD on CsCl-type RuSi(110) with SiH3Cl, in which the metal's precursor changes", "Thermal ALD on CsCl-type RuSi(110) from [RuCl2(CO)3]2, in which the co-reactant changes", "Thermal ALD from [RuCl2(CO)3]2 and SiH3Cl, in which the film or its face changes"], "conditions": "[RuCl2(CO)3]2 at 10 Pa for 2 s, then SiH3Cl at 100 Pa for 10 s, each followed by 5 s in vacuum. Single RuCl2(CO)3 units are in equilibrium with larger molecules, which are taken to land as such units with no barrier.", "method": {"slab": "The slab was cut from the crystal at rev-vdW-DF2's lattice (a = 2.931 Å), and is 6.3 Å thick, with its lowest 50% of atoms held and Ru and Si outermost. In rev-vdW-DF2 it had the lowest surface energy of 8 endings of 5 low-index faces that aren't polar, each in its smallest cell, at chemical potentials midway between those of the film's equilibria with its two neighbouring solids.", "dft": "Plane-wave PAW DFT in our DFT code. Each adsorbed fragment and each step was calculated alone on a slab about 11 to 14 Å wide. Learned potentials proposed poses and paths, and rev-vdW-DF2 gave the structures and the adsorbates' harmonic vibrations. r²SCAN+rVV10, optB88-vdW and RPBE are single points on those. optB88-vdW is close kin to rev-vdW-DF2, so their agreement shows little. RPBE has no dispersion, and can leave a molecule unbound on those structures, which acts as a false barrier to its landing, so its kinetics means little for bulky precursors.", "network": "The steps were listed by rule: the loss of each ligand, the scissions of small fragments, chosen transfers of H and of ligands, and the ways to volatile products. A step outside that list may be faster. A metal complex or silane that any of our cycles doses is taken only in the pose in which it lands, even where a step makes it on the face. Some have a form that is lower by 0.2 to about 2 eV, so such a step can be far too slow. No step here joins C* to C2*, which can matter. ", "rates": "Harmonic transition-state theory, on the adsorbates' own modes less a saddle's lowest, with those under 50 cm⁻¹ raised to that, and ideal gases with their full entropy. There's no tunnelling, and equivalent paths count once. Diffusion and a molecule's landing in its adsorbed state are assumed to have no barrier. An atom joins or leaves a solid, with no barrier, as a bare adatom. On a flat face a lone one usually lies well above the solid, so the last ligand may leave more easily at a real step or island. A metal atom can also do so with one of the face's O, as at a kink, and in a further run with one halogen. Either can give etching, which may or may not be real. Where DFT's layers of a compound film's own elements, or of Al or Zn, gather into islands, atoms also pass straight between those and the solids, which can speed etching as well as growth, though a step's values are a lone adatom's. Other atoms first have to leave theirs.", "simulation": "Our own mean-field rate equations, with 15 sites a nm² and nothing fitted to measurements, ran from the clean face for up to 100 cycles. Residues can go on building up for thousands, so even a growth that isn't marked as still changing may later fall, or stop. By-products never return, one with a metal, Si or B but no C or H leaves no faster than its vapour pressure in that functional allows (where it isn't also a reactant, and the calculated solids and 100 Pa of O2 can make it up; RPBE's is often many powers of ten above the others', and can give false etching), and the face keeps its structure. In a cycle, residues stay on top and block the face, and a solid that their chemical potentials favour is only noted. The precursor was also run by itself, on the steps that all its cycles on this face share, and once more with its metal's carbides, nitrides, oxides and phosphides free to grow and one atomic layer of the film within reach. Any carbon of its own can also become graphite, with no barrier, in a third such run, and in no other. In those three its own O, and its N except on a nitride, are crowded as its other fragments are. No other solid has a surface of its own, so the model can miss the growth of an oxide that ends a real window. The cycles ended sooner only where they repeated exactly, or were very slow to integrate. Any others are marked as still changing if their deposit varied by over 5% plus 0.005 atoms a nm² in the last 30, unless they swing. A swing's mean can depend on the time steps. The metal and each calculated compound of the film's two elements can grow, with no barrier to nucleation or to mixing, though a bare metal atom reaches a compound only through its pure solid, and one atomic layer of the earlier film can react in each cycle, or in the whole of a reactant's run by itself. Many windows rest on that depth. Si or B that nothing takes up stays adsorbed, so its dose limits itself by assumption. Bare foreign adatoms that are under 1e-20 a site name no solid, unless the face also holds islands of them, or bare carbon chains. A gas whose solids weren't calculated is assumed to have another halide's vapour pressure: RuCl3 takes RuI3's. In rev-vdW-DF2 at 300 °C, 37 pairs of one metal's like chlorides, bromides and iodides, of which at least one was under 100 Pa, differed by a mean 0.8 powers of ten (6% of the free energy of vaporisation), and Mo's and Rh's fluorides by up to 4.", "crowding": "A fragment's binding weakens as in DFT's layers of it, or of one with the same two or more atoms other than H, and steeply beyond the densest, which a small cell can make too sharp for a large ligand. Any other, and NH3, is raised by the layer's spreading pressure times its van der Waals footprint, and if it's volatile by at most its binding. Any attraction in DFT's layers is left out, unless single atoms gather into islands. A gas with a calculated vapour pressure counts as volatile above 1e-4 Pa, a sharp switch that can itself start or stop the growth. Only this cycle's own layers lend their curves, so another cycle on this face may crowd the same fragment differently. A molecule that may lie on top of the layer takes almost no room, so one that evaporates slowly can pile up past a layer. A metal complex's saddle is raised as its reactants are, and any other by the mean of its two sides. There are no hydrogen bonds between unlike species, so NH3 and H2O are hindered too much. In 5678 of our rev-vdW-DF2 calculations of a fragment or a saddle in a layer of another, made after this rule was chosen, the mean rise was 0.52 eV, and 0.80 eV by this rule, whose mean error was 0.50 eV (77% of the rises' mean size). 40% of those layers were of O, CO, Cl or F, and 75% on pure metals. A full layer can jam, since a step's products need their whole size in it, which can give a false lack of growth. Growth can be very sensitive to those sizes: making one residue 7% smaller cut one cycle's a hundredfold, and giving fragments that differ only in H their own sizes, in place of one, moved some onsets by over 200 K, in several functionals alike. The model also assumes that H crowds only H, that bare metal atoms crowd only each other, that a co-reactant's own O, N, halogen, Si, B, Al or Zn species crowd only each other (but for O beside a halide or oxide precursor), and that all the rest crowd each other. In DFT's layers those groups do crowd each other. The assumption stands in for a real layer's defects and for reactions on top of it, so the groups' amounts can add up to more than a real face holds. One further run has a single group."}, "checks_against_measurements": ["This model missed our pass mark against published processes (70% of each outcome right, and temperatures within 50 K, better than guessing their median and 75% in order). So did an earlier version, whose cases guided its changes. It ran at its own doses, on flat faces, and is fitted to no case, but wasn't built blind to any. Growth counted, self-limited or not, at any temperature that the paper tried, unless one foreign solid stayed favoured. The figures are rev-vdW-DF2's. Its new cases are too few for a pass. Of 6 processes that grew the metal, it grew it in 3, but all of those are just old cases with one more dose. In 6 that grew an oxide or a nitride, it grew no metal, but nothing else either. For 7 precursors, its temperatures of decomposition were a mean 219 K from the published ones (42% of the absolute temperature; +162 K with its sign), or 120 K (23%; +40 K) if their carbon can become graphite, against 85 K for guessing their median. Many of the published ones are only upper bounds, and one is disputed. On the old cases, which are no test of the changes, it grew the metal in 19 of the 24 that did (RPBE in 4, and rev-vdW-DF2 in 2 if every adsorbate crowds every other), and wrongly in 3 of the 11 that didn't. It was off by 78 K (16%; +58 K) in 18 lowest reported temperatures of growth, against 47 K for guessing, and by 267 K (50%; +255 K) in 8 of decomposition, or 126 K (24%; +37 K) with graphite, against 86 K. Temperatures outside 50 to 650 °C count as those ends, and without graphite 9 of the 15 precursors didn't decompose below 650 °C. Most of the processes that grew the metal burn the ligands of Ru, Rh or Ir, and none confirms the model's growth from a chloride, or of a silicide or an aluminide.", "Against the tabulated enthalpies of 26 whole reactions of 12 precursors (halides, carbonyls and RuO₄), for each molecule of precursor, the mean absolute error was 1.57 eV (47% of the mean size) in rev-vdW-DF2, 1.59 (47%) in r²SCAN+rVV10, 1.94 (57%) in optB88-vdW and 1.76 (52%) in RPBE. Every one was too far uphill in every method, so the methods' spread doesn't show this error. VASP repeated three of them in all but RPBE, and was a further 0.05 to 0.36 eV uphill (2% to 13% of the error). In rev-vdW-DF2, 93 differences between them of over 0.3 eV (5.1 on average) were 15% off, and 95% had the right sign. So rev-vdW-DF2 missed our pass mark (0.5 eV and 15%). For 3 that burn two precursors' ligands, the mean absolute error was 5.53 eV (8.9% of the mean size) in rev-vdW-DF2, 4.46 (7.1%) in r²SCAN+rVV10, 5.67 (9.1%) in optB88-vdW and 4.88 (7.8%) in RPBE. So rev-vdW-DF2 missed our pass mark (the same).", "Against 15 barriers of small molecules on Ru, Rh, Ir and NiAl, derived from measurements (three are those of functionals that match molecular beams, one of them RPBE), the mean absolute error was 0.41 eV (46% of the mean size) in rev-vdW-DF2, 0.50 (55%) in r²SCAN+rVV10, 0.35 (39%) in optB88-vdW and 0.16 (18%) in RPBE. On average rev-vdW-DF2 put the 7 from the gas 0.56 eV (77%) too low, the 5 splittings on the surface 0.29 eV (31%) too low and the 3 recombinations 0.28 eV (22%) too high. In rev-vdW-DF2, 29 differences between them of over 0.2 eV (0.87 on average) were 58% off, and 86% had the right sign. So rev-vdW-DF2 missed our pass mark (0.2 eV and 25%, with differences under 50% off and 85% right in sign). RPBE met it. Trends between faces are barely tested. No measured case had a halogen, a precursor or a large ligand, or was on Mo or a silicide.", "Against 9 binding energies of H, O and small molecules on Ru, Rh and Ir, derived from measurements, the mean absolute error was 0.33 eV (29% of the mean size) in rev-vdW-DF2, 0.49 (43%) in r²SCAN+rVV10, 0.33 (29%) in optB88-vdW and 0.29 (25%) in RPBE. In rev-vdW-DF2, all of them were too strong. RPBE's error is mostly that of NH₃ and two alkanes, which it binds too weakly or not at all. In rev-vdW-DF2, 7 differences between them of over 0.2 eV (0.61 on average) were 25% off, and 100% had the right sign. So rev-vdW-DF2 missed our pass mark (0.2 eV and 25%, with differences under 50% off and 85% right in sign). Trends between faces are barely tested. No measured case had a halogen, a precursor or a large ligand, or was on Mo or a compound."], "this_network": {"fragments": 63, "steps": {"with a saddle": 97, "with no saddle on their lowest proposed path": 1, "with an estimated top": 2, "dropped, since a fragment of theirs falls apart by itself": 1}, "layers": 16}, "how_steps_are_given": "Each functional's list is the reaction energy and the barrier (electronic, in eV), and log10 of the rate constant per second at 200, 300 and 400 °C. All are for the bare face, and count from reactants that lie apart, so crowding changes them. A rate is the constant times each reactant's coverage, and a landing's is for one site at its dose's pressure. The bonds and the prefactor are rev-vdW-DF2's, and the prefactor goes with the electronic barrier at 300 °C. The lists of fastest steps rank only scissions, chosen transfers and desorption, and not additions or most other reverse steps, which may be faster.", "cycle": {"simulation": "rev-vdW-DF2's at 225 °C", "outcome": "self-limited growth, off the film's composition; a dose converts or removes nearly all of the main solid within reach, so the amounts may depend on that assumed depth", "its last cycle's balance for each Ru atom, to two figures, without traces but with side reactions, which an endless supply of gas can make huge": "0.25 [RuCl2(CO)3]2(g) + 0.51 RuCl2(CO)3(g) + 4.5 SiH3Cl(g) → 0.5 Ru2Si3(s) + 0.47 SiHCl3(g) + 0.99 SiH2Cl2(g) + 1.5 SiCl2(g) + 3 CO(g) + 5.5 H2(g)", "route": "One closed route along that cycle's net flows, for one unit of Ru2Si3. Others run beside it, so its net reaction needn't be the balance.", "net": {"reaction": "[RuCl2(CO)3]2(g) + 10 SiH3Cl(g) → Ru2Si3(s) + 7 SiCl2(g) + 6 CO(g) + 15 H2(g)", "electronic energy, and free energy at 200, 300 and 400 °C with each gas at 1 bar, in eV": {"rev-vdW-DF2": [8.9, -2.87, -5.06, -7.25], "r²SCAN+rVV10": [11.78, 0.02, -2.17, -4.36], "optB88-vdW": [9.52, -2.24, -4.43, -6.62], "RPBE": [8.54, -3.22, -5.41, -7.61]}, "agreement": "The functionals agree on the sign at 300 °C, where they differ by up to 3.24 eV, or 76% of its mean size.", "by_other_methods": {"about": "Enthalpy at 298 K, partly from measurement. The gases and the solid's free atoms are in each method, in Gaussians, with rev-vdW-DF2's vibrations. The atoms condense by their elements' measured enthalpies of sublimation (CRC Handbook, 2000), and a compound forms from its elements in rev-vdW-DF2. It has no spin–orbit coupling, whose lowering of a heavy atom would put deposition further downhill. No rate or simulation uses it. Against the tabulated enthalpies of 12 reductions of gaseous halides and oxides by H₂, the mean absolute error was 0.46 eV (20% of the mean size) in ωB97M-V, 0.55 (23%) in ωB97M(2) and 0.35 (15%) in CCSD(T). So ωB97M-V missed our pass mark (0.5 eV and 15%). On the 26 reactions by which the slabs' methods were checked, the mean absolute error was 0.72 eV (21% of the mean size) in ωB97M-V, 0.85 (25%) in ωB97M(2) and 0.32 (9.4%) in CCSD(T). On the 3 that burn ligands, the mean absolute error was 1.68 eV (2.7% of the mean size) in ωB97M-V, 1.68 (2.7%) in ωB97M(2) and 0.32 (2.1%) in CCSD(T) (on the 1 that gave a value). No scored case had Rh or Ir.", "enthalpy_at_25_°C_eV": {"CCSD(T)": 7.62, "ωB97M-V": 6.64, "ωB97M(2)": 8.67}}}, "doses": [{"dose": "[RuCl2(CO)3]2", "sum": "[RuCl2(CO)3]2(g) + 4 Si* → 2 RuSi(s) + 2 SiCl2(g) + 6 CO(g)", "steps": [{"step": "[RuCl2(CO)3]2(g) → 2 RuCl2(CO)3*", "rev-vdW-DF2": [-4.43, 0.0, 3.6, 3.4, 2.5], "r²SCAN+rVV10": [-4.64, 0.0, 3.6, 3.5, 3.3], "optB88-vdW": [-4.23, 0.0, 3.6, 3.5, 2.9], "RPBE": [-1.19, 0.0, 0.7, -1.3, -2.7]}, {"step": "RuCl2(CO)3* → RuCl(CO)3* + Cl*", "times": "2", "rev-vdW-DF2": [-0.16, 0.28, 10.1, 10.6, 11.0], "r²SCAN+rVV10": [-0.17, 0.27, 10.2, 10.7, 11.0], "optB88-vdW": [-0.14, 0.28, 10.1, 10.6, 10.9], "RPBE": [-0.24, 0.19, 11.0, 11.4, 11.6], "bonds_at_the_saddle": "Ru–Cl 3.28 Å", "log10_prefactor": 13.0}, {"step": "RuCl(CO)3* → RuCl(CO)2* + CO*", "times": "2", "rev-vdW-DF2": [-0.46, 0.22, 10.6, 11.0, 11.3], "r²SCAN+rVV10": [-0.52, 0.28, 10.0, 10.5, 10.9], "optB88-vdW": [-0.43, 0.22, 10.7, 11.1, 11.4], "RPBE": [-0.65, 0.15, 11.4, 11.7, 11.9], "bonds_at_the_saddle": "Ru–C 3.30 Å", "log10_prefactor": 13.0}, {"step": "RuCl(CO)2* → RuCl(CO)* + CO*", "times": "2", "rev-vdW-DF2": [-0.05, 4.3, 5.7, 6.7], "r²SCAN+rVV10": [-0.1, 0.9, 3.1, 4.7, 5.9], "optB88-vdW": [-0.07, 0.77, 4.5, 5.9, 6.9], "RPBE": [-0.12, 0.92, 2.9, 4.6, 5.8], "bonds_at_the_saddle": "Ru–C 2.48 Å", "log10_prefactor": 12.7}, {"step": "RuCl(CO)* → RuCl* + CO*", "times": "2", "rev-vdW-DF2": [0.25, 0.8, 3.9, 5.4, 6.4], "r²SCAN+rVV10": [0.88, 3.1, 4.7, 5.8], "optB88-vdW": [0.24, 0.83, 3.6, 5.1, 6.1], "RPBE": [0.09, 0.98, 2.0, 3.8, 5.1], "bonds_at_the_saddle": "Ru–C 2.41 Å", "log10_prefactor": 12.4}, {"step": "RuCl* → Ru* + Cl*", "times": "2", "rev-vdW-DF2": [0.81, 0.86, 3.4, 5.0, 6.1], "r²SCAN+rVV10": [0.69, 0.73, 4.7, 6.1, 7.0], "optB88-vdW": [0.83, 0.86, 3.4, 5.0, 6.1], "RPBE": [0.95, 0.96, 2.3, 4.1, 5.4], "bonds_at_the_saddle": "Ru–Cl 4.24 Å", "log10_prefactor": 12.5}, {"step": "CO* → CO(g)", "times": "6", "rev-vdW-DF2": [1.77, 1.77, -2.3, 0.8, 3.0], "r²SCAN+rVV10": [1.87, 1.87, -3.4, -0.1, 2.2], "optB88-vdW": [1.72, 1.72, -1.7, 1.3, 3.4], "RPBE": [1.4, 1.4, 1.7, 4.1, 5.7], "log10_prefactor": 16.4}, {"step": "Ru* → Ru(s)", "times": "2", "reaction_energy_eV": {"rev-vdW-DF2": -1.86, "r²SCAN+rVV10": -1.65, "optB88-vdW": -1.77, "RPBE": -1.63}}, {"step": "2/3 Ru(s) + Si* → 1/3 Ru2Si3(s)", "times": "3", "reaction_energy_eV": {"rev-vdW-DF2": -1.12, "r²SCAN+rVV10": -1.31, "optB88-vdW": -1.09, "RPBE": -1.26}}, {"step": "Ru2Si3(s) → 2 RuSi(s) + Si*", "reaction_energy_eV": {"rev-vdW-DF2": 0.74, "r²SCAN+rVV10": 0.75, "optB88-vdW": 0.87, "RPBE": 0.83}}, {"step": "Cl* + Si* → SiCl*", "times": "2", "rev-vdW-DF2": [-0.71, 0.11, 11.0, 11.2, 11.4], "r²SCAN+rVV10": [-0.86, 0.13, 10.8, 11.1, 11.2], "optB88-vdW": [-0.72, 0.08, 11.3, 11.5, 11.6], "RPBE": [-1.0, 0.05, 11.7, 11.8, 11.8], "bonds_at_the_saddle": "Si–Cl 2.49 Å", "log10_prefactor": 12.2}, {"step": "SiCl* + Cl* → SiCl2*", "times": "2", "rev-vdW-DF2": [-0.42, 0.13, 10.8, 11.0, 11.2], "r²SCAN+rVV10": [-0.42, 0.17, 10.4, 10.7, 10.9], "optB88-vdW": [-0.49, 0.09, 11.2, 11.4, 11.5], "RPBE": [-0.52, 0.13, 10.8, 11.0, 11.2], "bonds_at_the_saddle": "Si–Cl 2.58 Å", "log10_prefactor": 12.2}, {"step": "SiCl2* → SiCl2(g)", "times": "2", "rev-vdW-DF2": [2.54, 2.54, -9.3, -4.8, -1.6], "r²SCAN+rVV10": [2.88, 2.88, -12.9, -7.7, -4.1], "optB88-vdW": [2.48, 2.48, -8.6, -4.2, -1.1], "RPBE": [1.82, 1.82, -1.5, 1.6, 3.8], "log10_prefactor": 17.6}]}, {"dose": "SiH3Cl", "sum": "2 RuSi(s) + 10 SiH3Cl(g) → Ru2Si3(s) + 5 SiCl2(g) + 15 H2(g) + 4 Si*", "steps": [{"step": "SiH3Cl(g) → SiH3Cl*", "times": "10", "rev-vdW-DF2": [-1.68, 0.0, 5.0, 5.0, 4.9], "r²SCAN+rVV10": [-1.9, 0.0, 5.0, 5.0, 4.9], "optB88-vdW": [-1.5, 0.0, 5.0, 5.0, 4.9], "RPBE": [0.0, 5.0, 5.0, 4.9]}, {"step": "SiH3Cl* → SiH2Cl* + H*, with no saddle by assumption", "times": "10", "note": "Many starts of SiH3Cl* fell apart as they relaxed on the learned potential PET-MAD, so the simulation lets it split and rejoin with no saddle, beside any path that has one. DFT didn't test that.", "reaction_energy_eV": {"rev-vdW-DF2": -0.01, "r²SCAN+rVV10": 0.03, "optB88-vdW": -0.04, "RPBE": 0.01}}, {"step": "SiH2Cl* → SiHCl* + H*", "times": "10", "rev-vdW-DF2": [0.22, 0.52, 8.7, 9.6, 10.2], "r²SCAN+rVV10": [0.29, 0.63, 7.5, 8.6, 9.4], "optB88-vdW": [0.22, 0.55, 8.4, 9.3, 10.0], "RPBE": [0.25, 0.58, 8.0, 9.1, 9.8], "bonds_at_the_saddle": "Si–H 3.51 Å", "log10_prefactor": 14.2}, {"step": "SiHCl* → SiCl* + H*", "times": "10", "rev-vdW-DF2": [0.0, 10.5, 11.0, 11.3], "r²SCAN+rVV10": [-0.04, 10.4, 10.9, 11.3], "optB88-vdW": [0.09, 0.44, 9.3, 10.0, 10.5], "RPBE": [0.02, 0.37, 10.0, 10.6, 11.0], "bonds_at_the_saddle": "Si–H 3.38 Å", "log10_prefactor": 13.9}, {"step": "SiCl* → Cl* + Si*", "times": "5", "rev-vdW-DF2": [0.71, 0.82, 3.9, 5.4, 6.5], "r²SCAN+rVV10": [0.86, 0.99, 2.1, 4.0, 5.2], "optB88-vdW": [0.72, 4.2, 5.7, 6.7], "RPBE": [1.0, 1.05, 1.4, 3.4, 4.7], "bonds_at_the_saddle": "Si–Cl 2.49 Å", "log10_prefactor": 12.6}, {"step": "SiCl* + Cl* → SiCl2*", "times": "5", "values": "as above"}, {"step": "SiCl2* → SiCl2(g)", "times": "5", "values": "as above"}, {"step": "2 RuSi(s) + Si* → Ru2Si3(s)", "reaction_energy_eV": {"rev-vdW-DF2": -0.74, "r²SCAN+rVV10": -0.75, "optB88-vdW": -0.87, "RPBE": -0.83}}, {"step": "2 H* → H2*", "times": "15", "rev-vdW-DF2": [0.1, 0.2, 10.9, 11.2, 11.5], "r²SCAN+rVV10": [0.07, 0.17, 11.2, 11.5, 11.7], "optB88-vdW": [0.12, 0.24, 10.4, 10.8, 11.2], "RPBE": [0.05, 0.16, 11.3, 11.6, 11.8], "bonds_at_the_saddle": "H–H 1.32 Å", "log10_prefactor": 12.9}, {"step": "H2* → H2(g)", "times": "15", "rev-vdW-DF2": [0.35, 0.35, 11.5, 12.1, 12.4], "r²SCAN+rVV10": [0.48, 0.48, 10.1, 10.9, 11.4], "optB88-vdW": [0.26, 0.26, 12.5, 12.8, 13.1], "RPBE": [0.13, 0.13, 13.0, 13.1, 13.1], "log10_prefactor": 15.1}]}]}, "competing_reactions": {"fastest_steps_of_each_reactant_and_ligand": {"RuCl2(CO)3*": [{"step": "RuCl2(CO)3* → RuCl(CO)3* + Cl*", "values": "as above"}, {"step": "RuCl2(CO)3* + Si* → RuCl(CO)3* + SiCl*", "rev-vdW-DF2": [-0.87, 0.4, 8.5, 9.2, 9.7], "r²SCAN+rVV10": [-1.03, 0.46, 7.8, 8.7, 9.3], "optB88-vdW": [-0.86, 0.37, 8.9, 9.5, 10.0], "RPBE": [-1.24, 0.41, 8.5, 9.2, 9.7], "bonds_at_the_saddle": "Ru–Cl 2.79 Å, Cl–Si 2.49 Å", "log10_prefactor": 12.8}, {"step": "RuCl2(CO)3* → RuCl2(CO)2* + CO*", "rev-vdW-DF2": [-0.83, 0.51, 7.1, 8.1, 8.8], "r²SCAN+rVV10": [-0.89, 0.48, 7.5, 8.4, 9.0], "optB88-vdW": [0.44, 7.8, 8.7, 9.3], "RPBE": [-0.83, 0.35, 8.8, 9.5, 9.9], "bonds_at_the_saddle": "Ru–C 2.57 Å", "log10_prefactor": 12.6}, {"step": "RuCl2(CO)3* → RuCl2(CO)3(g)", "rev-vdW-DF2": [3.15, 3.15, -14.6, -8.9, -4.9], "r²SCAN+rVV10": [3.37, 3.37, -17.0, -10.8, -6.5], "optB88-vdW": [3.1, 3.1, -14.0, -8.4, -4.5], "RPBE": [1.18, 1.18, 6.4, 8.4, 9.9], "log10_prefactor": 18.8}], "SiH3Cl*": [{"step": "SiH3Cl* → SiH2Cl* + H*, with no saddle by assumption", "values": "as above"}, {"step": "SiH3Cl* → SiH2Cl* + H*", "rev-vdW-DF2": [-0.01, 10.4, 10.9, 11.3], "r²SCAN+rVV10": [0.03, 0.42, 9.4, 10.1, 10.7], "optB88-vdW": [-0.04, 10.4, 10.9, 11.3], "RPBE": [0.01, 0.38, 9.9, 10.5, 11.0], "bonds_at_the_saddle": "Si–H 3.26 Å", "log10_prefactor": 13.9}, {"step": "SiH3Cl* → SiH3* + Cl*", "rev-vdW-DF2": [0.34, 0.8, 4.7, 6.1, 7.1], "r²SCAN+rVV10": [0.43, 0.87, 3.9, 5.5, 6.6], "optB88-vdW": [0.29, 0.83, 4.3, 5.8, 6.9], "RPBE": [0.48, 1.01, 2.4, 4.2, 5.5], "bonds_at_the_saddle": "Si–Cl 2.86 Å", "log10_prefactor": 13.1}, {"step": "SiH3Cl* → SiH3Cl(g)", "rev-vdW-DF2": [1.68, 1.68, -1.1, 1.9, 4.0], "r²SCAN+rVV10": [1.9, 1.9, -3.4, 0.0, 2.4], "optB88-vdW": [1.5, 1.5, 0.9, 3.6, 5.4], "RPBE": [6.9, 8.5, 9.7], "log10_prefactor": 16.7}], "CO*": [{"step": "CO* → CO(g)", "values": "as above"}, {"step": "CO* → C* + O*", "rev-vdW-DF2": [0.97, 2.82, -17.4, -12.3, -8.6], "r²SCAN+rVV10": [0.8, 2.87, -17.9, -12.6, -9.0], "optB88-vdW": [0.95, 2.78, -16.9, -11.9, -8.3], "RPBE": [1.68, 3.33, -22.9, -16.8, -12.5], "bonds_at_the_saddle": "C–O 1.84 Å", "log10_prefactor": 12.5}]}, "the_precursor_alone": {"about": "One dose and purge of the precursor on the clean face at 400 °C, in rev-vdW-DF2's simulation.", "gases_given_off_less_taken_up_per_nm2": {"CO(g)": 130, "RuCl2(CO)3(g)": -44, "Cl2(g)": 25, "SiCl4(g)": 7.5, "[RuCl2(CO)3]2(g)": -0.31, "RuCl3(g)": 0.032}, "left_on_each_nm2": {"Cl*": 8.2}, "doubt": "For its gases to leave at 400 °C, the model's crowding has to weaken their binding: Cl2's by at least 1.1 eV. On a real face they may stay, or react in another way.", "one_of_its_routes": "RuCl2(CO)3(g) → Ru(s) + Cl2(g) + 3 CO(g)", "steps": [{"step": "RuCl2(CO)3(g) → RuCl2(CO)3*", "rev-vdW-DF2": [-3.15, 0.0, 1.3, 2.9, 3.6], "r²SCAN+rVV10": [-3.37, 0.0, 0.2, 2.0, 3.1], "optB88-vdW": [-3.1, 0.0, 0.9, 2.5, 3.5], "RPBE": [-1.18, 0.0, 3.7, 3.7, 3.6]}, {"step": "RuCl2(CO)3* → RuCl2(CO)2* + CO*", "values": "as above"}, {"step": "RuCl2(CO)2* → RuCl2(CO)* + CO*", "note": "In DFT further bonds parted beyond its top.", "rev-vdW-DF2": [0.02, 0.74, 5.3, 6.6, 7.6], "r²SCAN+rVV10": [-0.06, 4.7, 6.2, 7.2], "optB88-vdW": [0.02, 0.72, 5.5, 6.8, 7.7], "RPBE": [-0.31, 0.64, 6.2, 7.5, 8.3], "bonds_at_the_saddle": "Ru–C 2.99 Å", "log10_prefactor": 13.1}, {"step": "RuCl2(CO)* → RuCl2* + CO*", "rev-vdW-DF2": [-0.17, 0.99, 2.3, 4.1, 5.4], "r²SCAN+rVV10": [-0.16, 1.16, 0.5, 2.6, 4.1], "optB88-vdW": [-0.18, 0.99, 2.3, 4.1, 5.4], "RPBE": [-0.16, 1.12, 0.9, 2.9, 4.4], "bonds_at_the_saddle": "Ru–C 2.13 Å", "log10_prefactor": 12.8}, {"step": "RuCl2* → RuCl* + Cl*", "rev-vdW-DF2": [0.56, 3.4, 5.1, 6.3], "r²SCAN+rVV10": [0.65, 0.88, 3.9, 5.5, 6.7], "optB88-vdW": [0.55, 0.89, 3.7, 5.4, 6.6], "RPBE": [0.38, 0.87, 4.0, 5.6, 6.7], "bonds_at_the_saddle": "Ru–Cl 3.66 Å", "log10_prefactor": 13.2}, {"step": "RuCl* → Ru* + Cl*", "values": "as above"}, {"step": "CO* → CO(g)", "times": "3", "values": "as above"}, {"step": "2 Cl* → Cl2(g)", "note": "No minimum was found for Cl2*, whose pieces stand for it.", "rev-vdW-DF2": [3.25, 3.25, -19.3, -13.4, -9.3], "r²SCAN+rVV10": [3.52, 3.52, -22.2, -15.8, -11.3], "optB88-vdW": [3.24, 3.24, -19.2, -13.3, -9.2], "RPBE": [2.45, 2.45, -10.7, -6.3, -3.2], "log10_prefactor": 15.2}, {"step": "Ru* → Ru(s)", "values": "as above"}]}, "by_thermodynamics": {"about": "Each reactant's most favourable overall reaction by itself or with the film, whatever its rate, among the calculated solids and this network's gases, by rev-vdW-DF2's free energy at 300 °C.", "[RuCl2(CO)3]2": {"reaction": "4 RuSi(s) + [RuCl2(CO)3]2(g) → 3 SiO2(s) + 6 Ru(s) + 6 C(s) + SiCl4(g)", "electronic energy, and free energy at 200, 300 and 400 °C with each gas at 1 bar, in eV": {"rev-vdW-DF2": [-14.03, -12.64, -12.37, -12.09], "r²SCAN+rVV10": [-14.93, -13.54, -13.28, -12.99], "optB88-vdW": [-15.08, -13.7, -13.43, -13.15], "RPBE": [-10.57, -9.18, -8.91, -8.63]}, "agreement": "The functionals agree on the sign at 300 °C, where they differ by up to 4.52 eV, or 38% of its mean size."}, "SiH3Cl": {"reaction": "3/2 RuSi(s) + SiH3Cl(g) → 3/4 Ru2Si3(s) + 1/4 SiCl4(g) + 3/2 H2(g)", "electronic energy, and free energy at 200, 300 and 400 °C with each gas at 1 bar, in eV": {"rev-vdW-DF2": [-0.65, -0.96, -1.01, -1.07], "r²SCAN+rVV10": [-0.55, -0.85, -0.91, -0.97], "optB88-vdW": [-0.64, -0.95, -1.0, -1.06], "RPBE": [-0.43, -0.73, -0.85]}}}, "decomposition_in_the_gas": {"method": "Single points in Gaussian bases in our DFT code, on PBE0-D3(BJ) structures, for the single steps that a search with the learned potential OrbMol-v2 found likeliest. Saddles have transition-state theory's rates, and bonds that break without one a ceiling, from rejoining at every collision. The rates are for 10 Pa of the vapour in 100 Pa of N2, and are forward ones alone, so less is lost where the products rejoin. Surfaces, chains and routes of several steps aren't counted, and can be far faster. Against 5 measured rates of silanes' and aluminium alkyls' eliminations at high pressure, the rates were off by a mean factor of 18.1 in ωB97M-V, 19.8 in PBE0-D3(BJ) and 86.0 in r²SCAN-D4. As free-energy barriers, in ωB97M-V, 8 differences between them of over 0.2 eV (0.68 on average) were 29% off, and 100% had the right sign. So ωB97M-V missed our pass mark (tenfold, with differences under 50% off and 85% right in sign). No transition metal's rate was checked, nor the slowing at low pressure. These rates aren't in the simulation.", "[RuCl2(CO)3]2": {"fastest_at_400_°C": "Ru2Cl4(CO)6 → Ru2Cl4(CO)5 + CO", "doubts": ["Some of these results are doubtful; see the notes after them."], "log10 of a ceiling on the calculated channels' forward rate per second at 200, 300 and 400 °C": {"ωB97M-V": [6.9, 6.8, 6.8], "PBE0-D3(BJ)": [6.9, 6.8, 6.4], "r²SCAN-D4": [6.8, 6.8, 6.2], "ωB97M(2)": [6.9, 6.8, 6.8], "CCSD(T)": [6.9, 6.8, 6.8]}, "note": "The rate also counts the bridged molecule's own channels, which fade as it splits, so it can fall with temperature.", "notes_on_the_results": {"doubts": ["The splitting of Ru2Cl4(CO)6 isn't counted as decomposition. In ωB97M-V, under 0.1% of the formula units in 10 Pa are single RuCl2(CO)3 at 100 °C, and 6.03% at 400 °C. The total lacks their reactions with each other, and the oligomers' own channels, but for a neutral ligand's loss."]}}, "SiH3Cl": {"fastest_at_400_°C": "SiH3Cl → SiHCl + H2", "log10 of the calculated channels' forward rate per second at 200, 300 and 400 °C": {"ωB97M-V": [-16.1, -11.2, -7.7], "PBE0-D3(BJ)": [-14.9, -10.2, -6.9], "r²SCAN-D4": [-14.4, -9.8, -6.6], "ωB97M(2)": [-17.2, -12.1, -8.5], "CCSD(T)": [-16.5, -11.5, -8.0]}}}}, "simulated_growth": {"about": "Simulated every 25 °C. Growth is the metal's atoms a nm² in the last cycle, and counts from 0.15. It's unlimited, as in chemical vapour deposition, if it's over 30 or if a dose of the precursor by itself still deposits over a quarter as much after 200 to 1,900 s of it, on the shared steps, which lack any traps or routes that this cycle's add. That deposit may then still be changing, by tenfold or more. What one reactant deposits otherwise is named at about that share, and etching is a net loss of the metal. Such rates assume an endless supply of gas. Self-limited growth needn't be saturated, since the cycle may clear the residues that stop a reactant by itself. A window is where growth is self-limited, the metal's share of the deposit is within 9 at.% of the film's, the precursor doesn't go on depositing with its residues, and no foreign solid is named. One is named only if it's favoured at the end of every dose (in unlimited growth, of the precursor's), among the elements and the incomplete set of compounds, nearly all binary, that were calculated. The face also has to hold over one atom a nm² of each of its foreign elements, even if only in whole ligands, so a solid may be favoured within a window too. Of several, the one that gains most for each of its atoms is named, though another may be more stable. Where the cycles swing, and no solid passes that test in all of them, one that passes it in over half of them is named. Wherever growth passed those tests as self-limited, up to five cycles were also run with the precursor's dose 100 times as long, and likewise with that of any co-reactant with Al or Zn. The precursor's part of a deposit is its metal, and that co-reactant's is all the rest. Unless that part was then under 4.5 atoms a nm², or under 7.5 times the usual growth, whole runs followed with the dose 10 and 100 times as long, and one that swings gives its mean. A rise from one length to the next is steep if each usual dose's length adds over 0.15 atoms a nm², and over a quarter of the usual growth. Growth doesn't count as self-limited where that part passes 45 atoms a nm² (80 for the precursor on a metal, with a co-reactant of Si or B, or with one of Al or Zn where the precursor alone deposits under 0.15) with or after a steep rise, even if it then levels off. Where the hundredfold dose gave under 45, but over 13.5 and over 22.5 times the usual growth, a dose 1,000 times as long was run too, which counts only if its own rise is steep. All those runs start from the clean face, which a longer dose can poison sooner, so a rise can be missed. The amounts are given up to 400 °C, and not for the further runs. All four functionals put every checked deposition from a halide, a carbonyl or RuO4 too far uphill, by about half of its enthalpy's mean size, so a lack of growth, or etching, may be false even where they agree.", "doubt": "Any metal from the precursor by itself grows at this compound face's rates, though it would soon cover the face, so such growth may be false. The precursor's carbon has no sink in the model's main runs, so any that stays shuts the face, and limits the growth by assumption. A lack of deposition by the precursor alone, or a window's upper end, is therefore no sign that it's stable. In the other limit, if its carbon can also become graphite with no barrier, which may be too easy, the precursor alone first goes on depositing at 300 °C in rev-vdW-DF2. Only bare C atoms and chains become graphite, so any other fragments can jam the face, and delay that by over 100 K. RuCl3 (which is assumed to be as volatile as RuI3) leaves as fast as its vapour pressure in the model allows at 400 to 525 °C in rev-vdW-DF2; 350 to 550 °C in r²SCAN+rVV10; 425 to 550 °C in optB88-vdW. That rate is an upper bound, and the pressure can be several powers of ten off, so any etching, onset or end of growth there is unsure. In rev-vdW-DF2 at 175 to 400 °C a dose converts or removes nearly all of the main solid in the one layer within reach, so with a deeper reach it might go on.", "rev-vdW-DF2": {"°C": [100, 150, 200, 250, 300, 350, 400], "Ru in a cycle": [0.54, 12, 14, 14, 16, 47, 72], "Si in a cycle": [0.81, 18, 21, 21, 25, 71, 110], "Ru from the precursor alone, with no sink for its carbon": [0, 0, 0.027, 0.028, 0.59, 5.2, 28], "Ru from the precursor alone, if its residues can form solids, and its carbon graphite, with no barrier": [0, 0, 0.027, 0.028, 0.59, 5.2, 28], "atoms a nm² in a cycle with longer doses of [RuCl2(CO)3]2": {"100 °C": {"times as long": [1, 10, 100], "Ru": [0.54, 3.2, 9.9], "Si": [0.81, 4.8, 15]}}, "C left in broken ligands by its first dose": [0, 0, 0, 0, 0, 0, 0], "at_75_°C_where_the_cycles_give_no_growth": {"left_on_each_nm2": {"Si*": 15, "RuCl(CO)2*": 2.5, "RuCl(CO)*": 0.27, "Ru(CO)2*": 0.2}, "most_limiting_step": "CO* → CO(g), in the dose and purge of [RuCl2(CO)3]2. Its barrier on the bare face is 1.77 eV. Made ten times faster both ways, it raises the growth a few cycles later from 0.032 to 0.12, the most of 13 tried that pile up no residue. Over the last 20 of 200 more cycles the mean growth is 0.12 with that haste, and 0.032 without."}}, "r²SCAN+rVV10": {"outcomes": {"50 to 100 °C": "no growth of RuSi", "125 °C": "self-limited growth, off the film's composition", "150 °C": "self-limited growth, off the film's composition, with solid SiC favoured", "175 to 200 °C": "self-limited growth, off the film's composition", "225 to 375 °C": "self-limited growth, off the film's composition; a dose converts or removes nearly all of the main solid within reach, so the amounts may depend on that assumed depth", "400 to 500 °C": "unlimited growth, off the film's composition; a dose converts or removes nearly all of the main solid within reach, so the amounts may depend on that assumed depth", "525 to 650 °C": "unlimited growth, off the film's composition"}, "°C": [100, 150, 200, 250, 300, 350, 400], "Ru in a cycle": [0.14, 9.2, 12, 14, 15, 19, 52], "Si in a cycle": [0.2, 14, 19, 21, 22, 28, 78], "Ru from the precursor alone, with no sink for its carbon": [0.0099, 0, 0, 0.018, 0.17, 2.1, 10], "Ru from the precursor alone, if its residues can form solids, and its carbon graphite, with no barrier": [0.0099, 0, 0, 0.018, 0.17, 2.1, 10], "atoms a nm² in a cycle with longer doses of [RuCl2(CO)3]2": {"375 °C": {"times as long": [1, 10, 100], "Ru": [29, 73, 360], "Si": [43, 110, 540]}}, "C left in broken ligands by its first dose": [0, 0, 0, 0, 0, 0, 0], "at_100_°C_where_the_cycles_give_no_growth": {"left_on_each_nm2": {"Si*": 15, "RuCl(CO)2*": 2.5, "RuCl(CO)*": 0.34, "Ru(CO)2*": 0.077}, "most_limiting_step": "CO* → CO(g), in the dose and purge of [RuCl2(CO)3]2. Its barrier on the bare face is 1.87 eV. Made ten times faster both ways, it raises the growth a few cycles later from 0.14 to 0.55, the most of 13 tried that pile up no residue. Over the last 20 of 200 more cycles the mean growth is 0.55 with that haste, and 0.14 without."}}, "optB88-vdW": {"outcomes": {"50 to 75 °C": "no growth of RuSi", "100 °C": "self-limited growth, off the film's composition", "125 °C": "self-limited growth, off the film's composition, with solid SiC favoured", "150 °C": "self-limited growth, off the film's composition", "175 to 300 °C": "self-limited growth, off the film's composition; a dose converts or removes nearly all of the main solid within reach, so the amounts may depend on that assumed depth", "325 to 500 °C": "unlimited growth, off the film's composition; a dose converts or removes nearly all of the main solid within reach, so the amounts may depend on that assumed depth", "525 to 650 °C": "unlimited growth, off the film's composition"}, "°C": [100, 150, 200, 250, 300, 350, 400], "Ru in a cycle": [1.1, 14, 14, 15, 23, 50, 70], "Si in a cycle": [1.6, 20, 21, 22, 35, 75, 100], "Ru from the precursor alone, with no sink for its carbon": [0, 0.012, 0.023, 0.029, 0.52, 4.5, 23], "Ru from the precursor alone, if its residues can form solids, and its carbon graphite, with no barrier": [0, 0.012, 0.023, 0.029, 0.52, 4.5, 23], "atoms a nm² in a cycle with longer doses of [RuCl2(CO)3]2": {"100 °C": {"times as long": [1, 10, 100], "Ru": [1.1, 5.6, 10], "Si": [1.6, 8.4, 16]}}, "C left in broken ligands by its first dose": [0, 0, 0, 0, 0, 0, 0], "at_75_°C_where_the_cycles_give_no_growth": {"left_on_each_nm2": {"Si*": 14, "RuCl(CO)2*": 1.4, "Ru(CO)2*": 1.1, "RuCl(CO)*": 0.37}, "most_limiting_step": "CO* → CO(g), in the dose and purge of [RuCl2(CO)3]2. Its barrier on the bare face is 1.72 eV. Made ten times faster both ways, it raises the growth a few cycles later from 0.092 to 0.32, the most of 19 tried that pile up no residue. Over the last 20 of 200 more cycles the mean growth is 0.32 with that haste, and 0.092 without."}}, "RPBE": {"outcomes": {"50 to 150 °C": "self-limited growth, off the film's composition", "175 to 325 °C": "self-limited growth, off the film's composition; a dose converts or removes nearly all of the main solid within reach, so the amounts may depend on that assumed depth", "350 to 625 °C": "unlimited growth, off the film's composition; a dose converts or removes nearly all of the main solid within reach, so the amounts may depend on that assumed depth", "650 °C": "unlimited growth, off the film's composition"}, "°C": [100, 150, 200, 250, 300, 350, 400], "Ru in a cycle": [4.2, 12, 14, 13, 16, 30, 35], "Si in a cycle": [6.4, 18, 20, 20, 23, 46, 52], "Ru from the precursor alone, with no sink for its carbon": [0.011, 0.009, 0.057, 0.23, 0.95, 2.7, 8.5], "Ru from the precursor alone, if its residues can form solids, and its carbon graphite, with no barrier": [0.011, 0.009, 0.057, 0.23, 0.95, 2.7, 8.5], "atoms a nm² in a cycle with longer doses of [RuCl2(CO)3]2": {"300 °C": {"times as long": [1, 10, 100], "Ru": [16, 38, 130], "Si": [23, 58, 190]}, "325 °C": {"times as long": [1, 10, 100], "Ru": [20, 45, 190], "Si": [30, 68, 280]}}, "where_the_layer_swings_from_cycle_to_cycle_so_that_the_last_ones'_mean_is_given": "75 °C", "C left in broken ligands by its first dose": [0, 0, 0, 0, 0, 0, 0]}, "rev-vdW-DF2, if every adsorbate crowds every other": {"50 to 75 °C": "no growth of RuSi", "100 to 150 °C": "self-limited growth, off the film's composition", "175 to 650 °C": "no growth of RuSi"}, "rev-vdW-DF2, if a metal atom can join or leave the film with one halogen, as at a kink": {"50 to 75 °C": "self-limited growth, off the film's composition", "100 °C": "self-limited growth, off the film's composition, with solid SiO2 favoured", "125 °C": "self-limited growth, off the film's composition, with solid SiC favoured", "150 to 275 °C": "self-limited growth, off the film's composition; a dose converts or removes nearly all of the main solid within reach, so the amounts may depend on that assumed depth", "300 to 450 °C": "unlimited growth, off the film's composition; a dose converts or removes nearly all of the main solid within reach, so the amounts may depend on that assumed depth", "475 to 650 °C": "unlimited growth, off the film's composition"}}, "one_simulated_cycle": {"about": "Cycle 3 of rev-vdW-DF2's simulation at 225 °C, on each nm². Only the largest amounts are given.", "doses": [{"dose": "[RuCl2(CO)3]2", "gases_given_off_less_taken_up": {"CO(g)": 42, "RuCl2(CO)3(g)": -7.0, "SiCl2(g)": 3.8, "[RuCl2(CO)3]2(g)": -3.4, "SiCl4(g)": 0.12}, "left_after_its_purge": {"SiCl3*": 3.3, "RuCl3*": 3.0, "Cl*": 0.44, "RuCl2*": 0.12}, "change_in_solids": {"RuSi(s)": 16, "Ru2Si3(s)": -3.0, "Ru4Si3(s)": 0.23, "Ru(s)": 0.054}}, {"dose": "SiH3Cl", "gases_given_off_less_taken_up": {"H2(g)": 77, "SiH3Cl(g)": -62, "SiCl2(g)": 18, "SiH2Cl2(g)": 14, "SiHCl3(g)": 6.5, "HCl(g)": 0.091}, "left_after_its_purge": {"Si*": 15}, "change_in_solids": {"RuSi(s)": -16, "Ru2Si3(s)": 9.9, "Ru4Si3(s)": -0.23, "Ru(s)": -0.054}}]}, "simulated_window_up_to_400_°C": {"rev-vdW-DF2": "none", "r²SCAN+rVV10": "none", "optB88-vdW": "none", "RPBE": "none", "agreement": "No functional has one.", "rev-vdW-DF2, if every adsorbate crowds every other": "none", "rev-vdW-DF2, if a metal atom can join or leave the film with one halogen, as at a kink": "none", "self-limited growth, without the window's other conditions": {"rev-vdW-DF2": "100 to 325 °C", "r²SCAN+rVV10": "125 to 375 °C", "optB88-vdW": "100 to 300 °C", "RPBE": "50 to 325 °C"}}}